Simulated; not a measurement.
{"series": "Core levels after a step on bare W(110): MMe₃ dissociates at its bond to Me", "what_changes": "the central atom M", "about": "These values are gathered from the members' own records, and the series may have further members that aren't given here. A pair of members is compared in the methods that have both. The methods disagree on it if two put it in opposite orders, each by more than any stated margin, and it's otherwise too close to tell if one is within that margin. Signs are counted likewise. A percentage is null where the mean size is within the margin. Agreement between methods doesn't show that they're right.", "quantities": [{"quantity": "C 1s binding energy from the Fermi level, in eV", "methods_and_checks": ["Plane-wave PAW DFT in VASP 6.6.1, as the difference of total energies with and without a core hole, corrected on a surface for the hole's periodic images. Each functional takes the same structure, which r²SCAN+rVV10 in our DFT code relaxed, mostly from a learned potential's proposal. Each element's binding energies are tied to one measured line, so the functionals' agreement on their size shows little, and it's their changes between members that test them. The runs have a frozen core, and on our test molecules r²SCAN's 2p shifts of Al, Si, P and S were on average 6 to 7% larger than all-electron PySCF's, by up to 0.6 eV, and some metals' were off by as large a share or more. A small shift whose initial- and final-state parts nearly cancel can be off by a larger one. A member with unlike atoms of an element gives the sort that its note names. Unless the quantity names an element, that atom can be of another element from one member to the next, as the one that binds comes first. Outside metals each face has its own zero, its vacuum level, so a change of binding energy between faces includes that of their potentials, and spectra wouldn't show it as it stands. Members can differ in their site and coverage, and their own records have the known errors."], "members": [{"member": "Al (monomer)", "note": "1s of C in CH3, bonded to 3 H, and to 3 W of the surface; its sort is unchecked against measurements", "r²SCAN": 284.51, "RPBE": 284.58, "PBEsol": 284.63}, {"member": "Ga", "note": "1s of C in CH3, bonded to 3 H, and to 3 W of the surface; its sort is unchecked against measurements", "r²SCAN": 284.44, "RPBE": 284.51, "PBEsol": 284.56}, {"member": "In", "note": "1s of C in CH3, bonded to 3 H, and to 3 W of the surface; its own record has a doubt; its sort is unchecked against measurements", "r²SCAN": 284.45, "RPBE": 284.51, "PBEsol": 284.56}], "agreement": {"margin": 0.1, "all methods": {"on_each_member's_sign": {"agree": 3, "disagree": 0}, "on_each_pair's_order": {"agree": 0, "disagree": 0, "too_close_to_tell": 3}}, "RPBE against r²SCAN": {"on_each_member's_sign": {"agree": 3, "disagree": 0}, "on_each_pair's_order": {"agree": 0, "disagree": 0, "too_close_to_tell": 3}, "mean_difference": 0.0667, "mean_absolute_difference_as_percent_of_the_mean_size": 0.0, "mean_absolute_difference_in_changes_between_members_as_percent_of_their_mean_size": null}, "PBEsol against r²SCAN": {"on_each_member's_sign": {"agree": 3, "disagree": 0}, "on_each_pair's_order": {"agree": 0, "disagree": 0, "too_close_to_tell": 3}, "mean_difference": 0.117, "mean_absolute_difference_as_percent_of_the_mean_size": 0.0, "mean_absolute_difference_in_changes_between_members_as_percent_of_their_mean_size": null}}}, {"quantity": "shift from the substrate's own line, of a surface atom that the species has changed, in eV", "methods_and_checks": ["Plane-wave PAW DFT in VASP 6.6.1, as the difference of total energies with and without a core hole, corrected on a surface for the hole's periodic images. Each functional takes the same structure, which r²SCAN+rVV10 in our DFT code relaxed, mostly from a learned potential's proposal. Each element's binding energies are tied to one measured line, so the functionals' agreement on their size shows little, and it's their changes between members that test them. The runs have a frozen core, and on our test molecules r²SCAN's 2p shifts of Al, Si, P and S were on average 6 to 7% larger than all-electron PySCF's, by up to 0.6 eV, and some metals' were off by as large a share or more. A small shift whose initial- and final-state parts nearly cancel can be off by a larger one. A member with unlike atoms of an element gives the sort that its note names. Unless the quantity names an element, that atom can be of another element from one member to the next, as the one that binds comes first. Outside metals each face has its own zero, its vacuum level, so a change of binding energy between faces includes that of their potentials, and spectra wouldn't show it as it stands. Members can differ in their site and coverage, and their own records have the known errors."], "members": [{"member": "Al (monomer)", "note": "4f7/2 of surface W bonded to 10 W, and to C of the species; its sort is unchecked against measurements", "r²SCAN": -0.19, "RPBE": -0.18, "PBEsol": -0.17}, {"member": "Ga", "note": "4f7/2 of surface W bonded to 10 W, and to C of the species; its sort is unchecked against measurements", "r²SCAN": -0.2, "RPBE": -0.2, "PBEsol": -0.19}, {"member": "In", "note": "4f7/2 of surface W bonded to 10 W, and to C and In of the species; its own record has a doubt; its sort is unchecked against measurements", "r²SCAN": -0.14, "RPBE": -0.14, "PBEsol": -0.13}], "agreement": {"margin": 0.1, "all methods": {"on_each_member's_sign": {"agree": 3, "disagree": 0}, "on_each_pair's_order": {"agree": 0, "disagree": 0, "too_close_to_tell": 3}}, "RPBE against r²SCAN": {"on_each_member's_sign": {"agree": 3, "disagree": 0}, "on_each_pair's_order": {"agree": 0, "disagree": 0, "too_close_to_tell": 3}, "mean_difference": 0.00333, "mean_absolute_difference_as_percent_of_the_mean_size": 1.9, "mean_absolute_difference_in_changes_between_members_as_percent_of_their_mean_size": null}, "PBEsol against r²SCAN": {"on_each_member's_sign": {"agree": 3, "disagree": 0}, "on_each_pair's_order": {"agree": 0, "disagree": 0, "too_close_to_tell": 3}, "mean_difference": 0.0133, "mean_absolute_difference_as_percent_of_the_mean_size": 7.5, "mean_absolute_difference_in_changes_between_members_as_percent_of_their_mean_size": null}}}]}